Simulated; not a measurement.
{"material": "amorphous Ga₀.₆Ta₀.₄O₁.₆₃N₀.₁₈ on 4H-SiC", "family": "amorphous insulators on GaN and silicon carbide", "design": {"channel": "4H-SiC", "host": "Ga", "guest": "Ta", "share": 0.4, "nitrogen": 0.1}, "what": "one periodic stack of amorphous Ga₀.₆Ta₀.₄O₁.₆₃N₀.₁₈ and 4H-SiC(0001), with two interfaces", "formula": "Ga23Ta15C120H24N8O72Si120", "method": "Quenched from the melt with the learned potential PET-MAD, and partly relaxed in r²SCAN with the channel's inner planes held. The barriers use this stack's line-up, HSE06 edges for the channel, and dielectric-dependent PBE0 edges for the vibrating glass. The channel is two mirrored halves, whose backs are capped with hydrogen and face each other across a gap.", "check_against_measurements": {"summary": "Barriers for holes were compared with 18 photoemission values from three groups, mostly of simple oxides on GaN. A change of insulator within one group's values was 0.63 eV off, against 1.03 eV for predicting no change, but among the metal oxides alone it was hardly better than predicting no change. Barriers for electrons failed the same check (1.6 eV off, no better than no change), and oxynitrides, the interface's own dipole and the other properties are unchecked.", "properties": {"barrier for holes": {"bar": "missed, with an error in a change of 0.63 eV, where 0.5 was allowed and predicting no change gives 1.03", "least_change_taken_as_resolved": "0.65 eV"}}, "failed": {"barrier for electrons": "an error in a change of 1.63 eV, against a bar of 0.50 and 1.60 for predicting no change"}}, "known_limit": "Against 12 measured cases on GaN and SiC, ten of this method's conduction edges were within about 0.8 eV, as often high as low. MgO's was about 3 eV too low, and that of an oxide of Al and Ti 1.5 eV too high. So a change in the barrier for electrons between insulators was no better than predicting none.", "caveats": ["By our own rule, a cell is partly crystallised if its cations' strongest Bragg peak is over half a perfect crystal's. Glassy ones have 0.15 to 0.4 of it, and some lie between.", "The hybrid's gaps of these glasses can miss those of real films by about 2 eV either way. Silica's is 9.9 eV against a measured 8.9 (Afanas'ev and Stesmans, 2000), and MgO's barriers on GaN are 2.3 eV for holes and 0.1 for electrons, against a measured 1.2 and 2.8 (Supardan and colleagues, 2019)."], "quench_ps": 13.8, "partly_crystallised": false, "strongest_bragg_peak_of_the_cations": 0.209, "barriers_ev": {"electrons": 0.284, "holes": 1.829}, "r2scan_gap_at_one_k_point_ev": 2.466, "largest_force_left_ev_angstrom": 0.066, "structure_from_learned_potential": {"lattice_angstrom": [[9.228, 5.328, 0.0], [-9.228, 5.328, 0.0], [0.0, 0.0, 45.612]], "sites_fractional": [["Si", 0.0033, 0.5031, 0.6013], ["Si", 0.1667, 0.8352, 0.6019], ["Si", 0.0017, 0.0034, 0.602], ["Si", 0.1644, 0.3322, 0.601], ["Si", 0.3371, 0.6713, 0.6025], ["Si", 0.3314, 0.1698, 0.5989], ["Si", 0.501, 0.5007, 0.6003], ["Si", 0.6668, 0.8359, 0.599], ["Si", 0.5014, 0.003, 0.5994], ["Si", 0.662, 0.3299, 0.601], ["Si", 0.8352, 0.669, 0.6005], ["Si", 0.8323, 0.1691, 0.6015], ["C", 0.1691, 0.6691, 0.5875], ["C", 0.3329, 0.0019, 0.5875], ["C", 0.165, 0.1685, 0.5864], ["C", 0.333, 0.5009, 0.5882], ["C", 0.4995, 0.835, 0.5865], ["C", 0.5003, 0.3354, 0.5863], ["C", 0.6669, 0.6676, 0.5868], ["C", 0.8347, 0.003, 0.5875], ["C", 0.667, 0.1686, 0.5864], ["C", 0.833, 0.4984, 0.5882], ["C", 0.0014, 0.8364, 0.5872], ["C", 0.0001, 0.3353, 0.5876], ["Si", 0.1671, 0.667, 0.5461], ["Si", 0.3327, 0.9998, 0.5457], ["Si", 0.1659, 0.1669, 0.5454], ["Si", 0.333, 0.5002, 0.5461], ["Si", 0.4993, 0.8332, 0.5454], ["Si", 0.5004, 0.3339, 0.5452], ["Si", 0.6668, 0.6667, 0.5454], ["Si", 0.8339, 0.0007, 0.5459], ["Si", 0.667, 0.1672, 0.5454], ["Si", 0.8335, 0.4994, 0.5461], ["Si", 0.0004, 0.8341, 0.546], ["Si", 1.0, 0.3338, 0.5459], ["C", 0.1667, 0.5, 0.5319], ["C", 0.3333, 0.8333, 0.5319], ["C", 0.1667, 1.0, 0.5319], ["C", 0.3333, 0.3333, 0.5319], ["C", 0.5, 0.6667, 0.5319], ["C", 0.5, 0.1667, 0.5319], ["C", 0.6667, 0.5, 0.5319], ["C", 0.8333, 0.8333, 0.5319], ["C", 0.6667, 1.0, 0.5319], ["C", 0.8333, 0.3333, 0.5319], ["C", 0.0, 0.6667, 0.5319], ["C", 0.0, 0.1667, 0.5319], ["Si", 0.1667, 0.5, 0.4904], ["Si", 0.3333, 0.8333, 0.4904], ["Si", 0.1667, 1.0, 0.4904], ["Si", 0.3333, 0.3333, 0.4904], ["Si", 0.5, 0.6667, 0.4904], ["Si", 0.5, 0.1667, 0.4904], ["Si", 0.6667, 0.5, 0.4904], ["Si", 0.8333, 0.8333, 0.4904], ["Si", 0.6667, 1.0, 0.4904], ["Si", 0.8333, 0.3333, 0.4904], ["Si", 0.0, 0.6667, 0.4904], ["Si", 0.0, 0.1667, 0.4904], ["C", 0.1667, 0.6667, 0.4766], ["C", 0.3333, 0.0, 0.4766], ["C", 0.1667, 0.1667, 0.4766], ["C", 0.3333, 0.5, 0.4766], ["C", 0.5, 0.8333, 0.4766], ["C", 0.5, 0.3333, 0.4766], ["C", 0.6667, 0.6667, 0.4766], ["C", 0.8333, 0.0, 0.4766], ["C", 0.6667, 0.1667, 0.4766], ["C", 0.8333, 0.5, 0.4766], ["C", 0.0, 0.8333, 0.4766], ["C", 0.0, 0.3333, 0.4766], ["Si", 0.1667, 0.6667, 0.4352], ["Si", 0.3333, 0.0, 0.4352], ["Si", 0.1667, 0.1667, 0.4352], ["Si", 0.3333, 0.5, 0.4352], ["Si", 0.5, 0.8333, 0.4352], ["Si", 0.5, 0.3333, 0.4352], ["Si", 0.6667, 0.6667, 0.4352], ["Si", 0.8333, 0.0, 0.4352], ["Si", 0.6667, 0.1667, 0.4352], ["Si", 0.8333, 0.5, 0.4352], ["Si", 0.0, 0.8333, 0.4352], ["Si", 0.0, 0.3333, 0.4352], ["C", 1.0, 0.5, 0.4215], ["C", 0.1667, 0.8333, 0.4215], ["C", 0.0, 0.0, 0.4215], ["C", 0.1667, 0.3333, 0.4215], ["C", 0.3333, 0.6667, 0.4215], ["C", 0.3333, 0.1667, 0.4215], ["C", 0.5, 0.5, 0.4215], ["C", 0.6667, 0.8333, 0.4215], ["C", 0.5, 1.0, 0.4215], ["C", 0.6667, 0.3333, 0.4215], ["C", 0.8333, 0.6667, 0.4215], ["C", 0.8333, 0.1667, 0.4215], ["Si", 1.0, 0.5, 0.38], ["Si", 0.1667, 0.8333, 0.38], ["Si", 0.0, 0.0, 0.38], ["Si", 0.1667, 0.3333, 0.38], ["Si", 0.3333, 0.6667, 0.38], ["Si", 0.3333, 0.1667, 0.38], ["Si", 0.5, 0.5, 0.38], ["Si", 0.6667, 0.8333, 0.38], ["Si", 0.5, 1.0, 0.38], ["Si", 0.6667, 0.3333, 0.38], ["Si", 0.8333, 0.6667, 0.38], ["Si", 0.8333, 0.1667, 0.38], ["C", 0.1667, 0.6667, 0.3662], ["C", 0.3333, 0.0, 0.3662], ["C", 0.1667, 0.1667, 0.3662], ["C", 0.3333, 0.5, 0.3662], ["C", 0.5, 0.8333, 0.3662], ["C", 0.5, 0.3333, 0.3662], ["C", 0.6667, 0.6667, 0.3662], ["C", 0.8333, 0.0, 0.3662], ["C", 0.6667, 0.1667, 0.3662], ["C", 0.8333, 0.5, 0.3662], ["C", 0.0, 0.8333, 0.3662], ["C", 0.0, 0.3333, 0.3662], ["H", 0.1667, 0.6667, 0.3427], ["H", 0.3333, 0.0, 0.3427], ["H", 0.1667, 0.1667, 0.3427], ["H", 0.3333, 0.5, 0.3427], ["H", 0.5, 0.8333, 0.3427], ["H", 0.5, 0.3333, 0.3427], ["H", 0.6667, 0.6667, 0.3427], ["H", 0.8333, 0.0, 0.3427], ["H", 0.6667, 0.1667, 0.3427], ["H", 0.8333, 0.5, 0.3427], ["H", 0.0, 0.8333, 0.3427], ["H", 0.0, 0.3333, 0.3427], ["Si", 0.9961, 0.5026, 0.9993], ["Si", 0.1657, 0.8386, 0.9993], ["Si", 0.9965, 0.0029, 0.9999], ["Si", 0.1676, 0.3398, 0.0017], ["Si", 0.3364, 0.6727, 0.9984], ["Si", 0.3342, 0.1708, 0.9994], ["Si", 0.4992, 0.5013, 0.0022], ["Si", 0.6666, 0.8294, 0.9999], ["Si", 0.5019, 0.0014, 0.9995], ["Si", 0.6675, 0.3362, 0.0003], ["Si", 0.8349, 0.6678, 0.0022], ["Si", 0.8303, 0.1678, 0.9974], ["C", 0.1666, 0.6695, 0.0123], ["C", 0.3353, 0.004, 0.0128], ["C", 0.1664, 0.1692, 0.0132], ["C", 0.3339, 0.5054, 0.0144], ["C", 0.5018, 0.8357, 0.0135], ["C", 0.4996, 0.3342, 0.0139], ["C", 0.6663, 0.6658, 0.015], ["C", 0.8305, 0.0017, 0.0129], ["C", 0.6667, 0.1686, 0.0132], ["C", 0.8322, 0.5002, 0.0151], ["C", 0.0003, 0.8385, 0.0141], ["C", 0.9975, 0.3344, 0.0125], ["Si", 0.1668, 0.6671, 0.0544], ["Si", 0.3339, 0.0009, 0.0547], ["Si", 0.1666, 0.1667, 0.0551], ["Si", 0.3333, 0.5015, 0.0555], ["Si", 0.5003, 0.8338, 0.0549], ["Si", 0.5, 0.333, 0.0554], ["Si", 0.6665, 0.6665, 0.0558], ["Si", 0.8325, 0.0005, 0.0547], ["Si", 0.6669, 0.1668, 0.0548], ["Si", 0.8331, 0.4996, 0.0556], ["Si", 0.0003, 0.8345, 0.0553], ["Si", 0.9989, 0.3333, 0.0547], ["C", 0.1667, 0.5, 0.0689], ["C", 0.3333, 0.8333, 0.0689], ["C", 0.1667, 1.0, 0.0689], ["C", 0.3333, 0.3333, 0.0689], ["C", 0.5, 0.6667, 0.0689], ["C", 0.5, 0.1667, 0.0689], ["C", 0.6667, 0.5, 0.0689], ["C", 0.8333, 0.8333, 0.0689], ["C", 0.6667, 1.0, 0.0689], ["C", 0.8333, 0.3333, 0.0689], ["C", 0.0, 0.6667, 0.0689], ["C", 0.0, 0.1667, 0.0689], ["Si", 0.1667, 0.5, 0.1104], ["Si", 0.3333, 0.8333, 0.1104], ["Si", 0.1667, 1.0, 0.1104], ["Si", 0.3333, 0.3333, 0.1104], ["Si", 0.5, 0.6667, 0.1104], ["Si", 0.5, 0.1667, 0.1104], ["Si", 0.6667, 0.5, 0.1104], ["Si", 0.8333, 0.8333, 0.1104], ["Si", 0.6667, 1.0, 0.1104], ["Si", 0.8333, 0.3333, 0.1104], ["Si", 0.0, 0.6667, 0.1104], ["Si", 0.0, 0.1667, 0.1104], ["C", 0.1667, 0.6667, 0.1242], ["C", 0.3333, 0.0, 0.1242], ["C", 0.1667, 0.1667, 0.1242], ["C", 0.3333, 0.5, 0.1242], ["C", 0.5, 0.8333, 0.1242], ["C", 0.5, 0.3333, 0.1242], ["C", 0.6667, 0.6667, 0.1242], ["C", 0.8333, 0.0, 0.1242], ["C", 0.6667, 0.1667, 0.1242], ["C", 0.8333, 0.5, 0.1242], ["C", 0.0, 0.8333, 0.1242], ["C", 0.0, 0.3333, 0.1242], ["Si", 0.1667, 0.6667, 0.1656], ["Si", 0.3333, 0.0, 0.1656], ["Si", 0.1667, 0.1667, 0.1656], ["Si", 0.3333, 0.5, 0.1656], ["Si", 0.5, 0.8333, 0.1656], ["Si", 0.5, 0.3333, 0.1656], ["Si", 0.6667, 0.6667, 0.1656], ["Si", 0.8333, 0.0, 0.1656], ["Si", 0.6667, 0.1667, 0.1656], ["Si", 0.8333, 0.5, 0.1656], ["Si", 0.0, 0.8333, 0.1656], ["Si", 0.0, 0.3333, 0.1656], ["C", 1.0, 0.5, 0.1793], ["C", 0.1667, 0.8333, 0.1793], ["C", 0.0, 0.0, 0.1793], ["C", 0.1667, 0.3333, 0.1793], ["C", 0.3333, 0.6667, 0.1793], ["C", 0.3333, 0.1667, 0.1793], ["C", 0.5, 0.5, 0.1793], ["C", 0.6667, 0.8333, 0.1793], ["C", 0.5, 1.0, 0.1793], ["C", 0.6667, 0.3333, 0.1793], ["C", 0.8333, 0.6667, 0.1793], ["C", 0.8333, 0.1667, 0.1793], ["Si", 1.0, 0.5, 0.2208], ["Si", 0.1667, 0.8333, 0.2208], ["Si", 0.0, 0.0, 0.2208], ["Si", 0.1667, 0.3333, 0.2208], ["Si", 0.3333, 0.6667, 0.2208], ["Si", 0.3333, 0.1667, 0.2208], ["Si", 0.5, 0.5, 0.2208], ["Si", 0.6667, 0.8333, 0.2208], ["Si", 0.5, 1.0, 0.2208], ["Si", 0.6667, 0.3333, 0.2208], ["Si", 0.8333, 0.6667, 0.2208], ["Si", 0.8333, 0.1667, 0.2208], ["C", 0.1667, 0.6667, 0.2346], ["C", 0.3333, 0.0, 0.2346], ["C", 0.1667, 0.1667, 0.2346], ["C", 0.3333, 0.5, 0.2346], ["C", 0.5, 0.8333, 0.2346], ["C", 0.5, 0.3333, 0.2346], ["C", 0.6667, 0.6667, 0.2346], ["C", 0.8333, 0.0, 0.2346], ["C", 0.6667, 0.1667, 0.2346], ["C", 0.8333, 0.5, 0.2346], ["C", 0.0, 0.8333, 0.2346], ["C", 0.0, 0.3333, 0.2346], ["H", 0.1667, 0.6667, 0.2581], ["H", 0.3333, 0.0, 0.2581], ["H", 0.1667, 0.1667, 0.2581], ["H", 0.3333, 0.5, 0.2581], ["H", 0.5, 0.8333, 0.2581], ["H", 0.5, 0.3333, 0.2581], ["H", 0.6667, 0.6667, 0.2581], ["H", 0.8333, 0.0, 0.2581], ["H", 0.6667, 0.1667, 0.2581], ["H", 0.8333, 0.5, 0.2581], ["H", 0.0, 0.8333, 0.2581], ["H", 0.0, 0.3333, 0.2581], ["O", 0.5429, 0.7774, 0.9137], ["Ga", 0.1845, 0.5089, 0.6559], ["Ta", 0.4661, 0.3139, 0.6639], ["Ga", 0.1379, 0.8344, 0.9261], ["N", 0.8001, 0.2548, 0.859], ["O", 0.5653, 0.8425, 0.7404], ["O", 0.9531, 0.4051, 0.7906], ["O", 0.9901, 0.1533, 0.6967], ["O", 0.9673, 0.6308, 0.6939], ["O", 0.8306, 0.0266, 0.8974], ["Ga", 0.5065, 0.8451, 0.6562], ["Ta", 0.3031, 0.3265, 0.9399], ["Ta", 0.1579, 0.6676, 0.8772], ["O", 0.7254, 0.6229, 0.9188], ["O", 0.6361, 0.4542, 0.685], ["O", 0.9863, 0.0139, 0.9638], ["O", 0.4411, 0.148, 0.6841], ["O", 0.7005, 0.1918, 0.7982], ["O", 0.6539, 0.8239, 0.6351], ["Ga", 0.1419, 0.6207, 0.7179], ["O", 0.3602, 0.1236, 0.8816], ["O", 0.26, 0.5675, 0.8714], ["O", 0.098, 0.9917, 0.8361], ["O", 0.2981, 0.3158, 0.8589], ["O", 0.843, 0.6642, 0.9671], ["Ga", 0.7062, 0.0771, 0.8783], ["O", 0.2906, 0.3329, 0.8031], ["O", 0.4252, 0.3038, 0.7543], ["O", 0.0487, 0.0597, 0.7777], ["O", 0.3559, 0.6855, 0.9629], ["O", 0.8254, 0.1767, 0.6369], ["Ga", 0.2857, 0.1458, 0.8483], ["O", 0.5142, 0.0038, 0.6354], ["O", 0.3367, 0.1954, 0.9628], ["O", 0.0365, 0.9208, 0.9103], ["Ta", 0.2882, 0.4611, 0.8397], ["O", 0.4185, 0.4759, 0.9148], ["N", 0.012, 0.6444, 0.9105], ["Ga", 0.948, 0.9709, 0.8126], ["O", 0.0202, 0.5194, 0.6381], ["O", 0.2352, 0.8282, 0.852], ["O", 0.5025, 0.5893, 0.8356], ["O", 0.3031, 0.3101, 0.6823], ["O", 0.4711, 0.8873, 0.7933], ["O", 0.2852, 0.5961, 0.807], ["Ta", 0.9723, 0.0384, 0.9229], ["Ga", 0.7994, 0.3021, 0.7642], ["Ga", 0.8114, 0.4222, 0.8736], ["O", 0.1696, 0.2597, 0.7415], ["O", 0.1564, 0.3323, 0.6377], ["Ga", 0.6754, 0.165, 0.6587], ["O", 0.135, 0.0279, 0.6953], ["O", 0.0841, 0.3488, 0.8334], ["O", 0.6678, 0.751, 0.6873], ["O", 0.7687, 0.3664, 0.9134], ["O", 0.2032, 0.0178, 0.7453], ["O", 0.8195, 0.1661, 0.9613], ["Ga", 0.9998, 0.6836, 0.6547], ["O", 0.9487, 0.4582, 0.7329], ["Ta", 0.6778, 0.5959, 0.8292], ["N", 0.1427, 0.4641, 0.696], ["Ta", 0.8864, 0.2528, 0.8236], ["Ta", 0.7889, 0.4744, 0.7107], ["O", 0.0117, 0.0203, 0.6373], ["Ta", 0.6419, 0.72, 0.7271], ["O", 0.6605, 0.4699, 0.7997], ["N", 0.2449, 0.6468, 0.7532], ["O", 0.0798, 0.7328, 0.7959], ["O", 0.8528, 0.065, 0.8228], ["O", 0.8168, 0.7803, 0.8181], ["O", 0.6722, 0.3379, 0.964], ["Ga", 0.6247, 0.0245, 0.7248], ["Ga", 0.1836, 0.8885, 0.8178], ["O", 0.1613, 0.8308, 0.6376], ["Ta", 0.8568, 0.5424, 0.9365], ["Ga", 0.1164, 0.5901, 0.7868], ["Ga", 0.6751, 0.1871, 0.9417], ["O", 0.4693, 0.0435, 0.7356], ["O", 0.7861, 0.3087, 0.6884], ["Ga", 0.1116, 0.1569, 0.6649], ["O", 0.6288, 0.2996, 0.6372], ["N", 0.8354, 0.6688, 0.6377], ["Ga", 0.683, 0.677, 0.6531], ["O", 0.8503, 0.8979, 0.7334], ["O", 0.4553, 0.5576, 0.7185], ["O", 0.6089, 0.9951, 0.6842], ["N", 0.3475, 0.6743, 0.6407], ["O", 0.7146, 0.5128, 0.8609], ["N", 0.3501, 0.0888, 0.8097], ["O", 0.9912, 0.5469, 0.8564], ["Ta", 0.3104, 0.0029, 0.7124], ["O", 0.5532, 0.6343, 0.7707], ["O", 0.5127, 0.0048, 0.9631], ["Ta", 0.4196, 0.7144, 0.7752], ["Ga", 0.5182, 0.0566, 0.8134], ["Ta", 0.0385, 0.053, 0.7301], ["Ga", 0.435, 0.8411, 0.936], ["Ta", 0.5821, 0.6506, 0.9338], ["O", 0.5392, 0.9997, 0.8526], ["Ga", 0.5945, 0.4675, 0.7631], ["O", 0.4877, 0.4941, 0.966], ["O", 0.8064, 0.1691, 0.7375], ["O", 0.735, 0.6033, 0.7351], ["Ta", 0.2733, 0.19, 0.7793], ["O", 0.1415, 0.2139, 0.9151], ["O", 0.685, 0.3578, 0.7448], ["Ga", 0.273, 0.4096, 0.7144], ["O", 0.6673, 0.8001, 0.9647], ["O", 0.1694, 0.8601, 0.9646], ["N", 0.2996, 0.8348, 0.9085], ["O", 0.5898, 0.0676, 0.9095], ["Ga", 0.413, 0.9905, 0.8827], ["O", 0.3315, 0.1903, 0.6344], ["O", 0.1861, 0.3577, 0.9655], ["Ga", 0.9451, 0.3, 0.7071], ["O", 0.5167, 0.4988, 0.6372], ["O", 0.2466, 0.8142, 0.7021], ["O", 0.9735, 0.5018, 0.964]]}, "structure_after_r2scan": {"lattice_angstrom": [[9.228, 5.328, 0.0], [-9.228, 5.328, 0.0], [0.0, 0.0, 45.612]], "sites_fractional": [["Si", 0.0025, 0.5, 0.6011], ["Si", 0.1658, 0.8322, 0.6019], ["Si", 0.0014, 0.0006, 0.6018], ["Si", 0.164, 0.3293, 0.6009], ["Si", 0.3355, 0.6678, 0.6024], ["Si", 0.3309, 0.1668, 0.5988], ["Si", 0.5004, 0.4975, 0.6005], ["Si", 0.666, 0.833, 0.5993], ["Si", 0.501, 0.0002, 0.5993], ["Si", 0.6615, 0.3267, 0.6009], ["Si", 0.8349, 0.6664, 0.6006], ["Si", 0.8319, 0.1662, 0.6014], ["C", 0.1682, 0.6666, 0.5874], ["C", 0.3326, 0.9993, 0.5876], ["C", 0.1648, 0.1659, 0.5864], ["C", 0.3328, 0.4984, 0.5883], ["C", 0.4991, 0.8325, 0.5866], ["C", 0.4999, 0.3328, 0.5864], ["C", 0.6662, 0.6652, 0.587], ["C", 0.8338, 0.9999, 0.5876], ["C", 0.6666, 0.1659, 0.5863], ["C", 0.8323, 0.496, 0.5882], ["C", 0.0009, 0.834, 0.5871], ["C", 0.9997, 0.3326, 0.5875], ["Si", 0.1671, 0.6666, 0.546], ["Si", 0.3326, 0.9993, 0.5457], ["Si", 0.1658, 0.1665, 0.5454], ["Si", 0.333, 0.4997, 0.5461], ["Si", 0.4992, 0.8327, 0.5454], ["Si", 0.5003, 0.3335, 0.5453], ["Si", 0.6667, 0.6663, 0.5455], ["Si", 0.8336, 0.0001, 0.546], ["Si", 0.6669, 0.1668, 0.5454], ["Si", 0.8333, 0.4988, 0.5461], ["Si", 0.0003, 0.8337, 0.5459], ["Si", 0.9999, 0.3333, 0.5459], ["C", 0.1667, 0.5, 0.5319], ["C", 0.3333, 0.8333, 0.5319], ["C", 0.1667, 1.0, 0.5319], ["C", 0.3333, 0.3333, 0.5319], ["C", 0.5, 0.6667, 0.5319], ["C", 0.5, 0.1667, 0.5319], ["C", 0.6667, 0.5, 0.5319], ["C", 0.8333, 0.8333, 0.5319], ["C", 0.6667, 1.0, 0.5319], ["C", 0.8333, 0.3333, 0.5319], ["C", 0.0, 0.6667, 0.5319], ["C", 0.0, 0.1667, 0.5319], ["Si", 0.1667, 0.5, 0.4904], ["Si", 0.3333, 0.8333, 0.4904], ["Si", 0.1667, 1.0, 0.4904], ["Si", 0.3333, 0.3333, 0.4904], ["Si", 0.5, 0.6667, 0.4904], ["Si", 0.5, 0.1667, 0.4904], ["Si", 0.6667, 0.5, 0.4904], ["Si", 0.8333, 0.8333, 0.4904], ["Si", 0.6667, 1.0, 0.4904], ["Si", 0.8333, 0.3333, 0.4904], ["Si", 0.0, 0.6667, 0.4904], ["Si", 0.0, 0.1667, 0.4904], ["C", 0.1667, 0.6667, 0.4766], ["C", 0.3333, 0.0, 0.4766], ["C", 0.1667, 0.1667, 0.4766], ["C", 0.3333, 0.5, 0.4766], ["C", 0.5, 0.8333, 0.4766], ["C", 0.5, 0.3333, 0.4766], ["C", 0.6667, 0.6667, 0.4766], ["C", 0.8333, 0.0, 0.4766], ["C", 0.6667, 0.1667, 0.4766], ["C", 0.8333, 0.5, 0.4766], ["C", 0.0, 0.8333, 0.4766], ["C", 0.0, 0.3333, 0.4766], ["Si", 0.1667, 0.6667, 0.4352], ["Si", 0.3333, 0.0, 0.4352], ["Si", 0.1667, 0.1667, 0.4352], ["Si", 0.3333, 0.5, 0.4352], ["Si", 0.5, 0.8333, 0.4352], ["Si", 0.5, 0.3333, 0.4352], ["Si", 0.6667, 0.6667, 0.4352], ["Si", 0.8333, 0.0, 0.4352], ["Si", 0.6667, 0.1667, 0.4352], ["Si", 0.8333, 0.5, 0.4352], ["Si", 0.0, 0.8333, 0.4352], ["Si", 0.0, 0.3333, 0.4352], ["C", 1.0, 0.5, 0.4215], ["C", 0.1667, 0.8333, 0.4215], ["C", 0.0, 0.0, 0.4215], ["C", 0.1667, 0.3333, 0.4215], ["C", 0.3333, 0.6667, 0.4215], ["C", 0.3333, 0.1667, 0.4215], ["C", 0.5, 0.5, 0.4215], ["C", 0.6667, 0.8333, 0.4215], ["C", 0.5, 1.0, 0.4215], ["C", 0.6667, 0.3333, 0.4215], ["C", 0.8333, 0.6667, 0.4215], ["C", 0.8333, 0.1667, 0.4215], ["Si", 1.0, 0.5, 0.38], ["Si", 0.1667, 0.8333, 0.38], ["Si", 0.0, 0.0, 0.38], ["Si", 0.1667, 0.3333, 0.38], ["Si", 0.3333, 0.6667, 0.38], ["Si", 0.3333, 0.1667, 0.38], ["Si", 0.5, 0.5, 0.38], ["Si", 0.6667, 0.8333, 0.38], ["Si", 0.5, 1.0, 0.38], ["Si", 0.6667, 0.3333, 0.38], ["Si", 0.8333, 0.6667, 0.38], ["Si", 0.8333, 0.1667, 0.38], ["C", 0.1667, 0.6667, 0.3662], ["C", 0.3333, 0.0, 0.3662], ["C", 0.1667, 0.1667, 0.3662], ["C", 0.3333, 0.5, 0.3662], ["C", 0.5, 0.8333, 0.3662], ["C", 0.5, 0.3333, 0.3662], ["C", 0.6667, 0.6667, 0.3662], ["C", 0.8333, 0.0, 0.3662], ["C", 0.6667, 0.1667, 0.3662], ["C", 0.8333, 0.5, 0.3662], ["C", 0.0, 0.8333, 0.3662], ["C", 0.0, 0.3333, 0.3662], ["H", 0.1667, 0.6667, 0.3427], ["H", 0.3333, 0.0, 0.3427], ["H", 0.1667, 0.1667, 0.3427], ["H", 0.3333, 0.5, 0.3427], ["H", 0.5, 0.8333, 0.3427], ["H", 0.5, 0.3333, 0.3427], ["H", 0.6667, 0.6667, 0.3427], ["H", 0.8333, 0.0, 0.3427], ["H", 0.6667, 0.1667, 0.3427], ["H", 0.8333, 0.5, 0.3427], ["H", 0.0, 0.8333, 0.3427], ["H", 0.0, 0.3333, 0.3427], ["Si", 0.9969, 0.501, 0.9997], ["Si", 0.1662, 0.8363, 0.9993], ["Si", 0.9972, 0.0009, 0.9999], ["Si", 0.1682, 0.3382, 0.0015], ["Si", 0.3363, 0.6703, 0.9988], ["Si", 0.3346, 0.1691, 0.9997], ["Si", 0.5, 0.5004, 0.0025], ["Si", 0.6672, 0.8279, 0.9999], ["Si", 0.502, 0.9995, 0.9996], ["Si", 0.6676, 0.3343, 0.0003], ["Si", 0.8349, 0.6658, 0.002], ["Si", 0.8308, 0.1661, 0.9978], ["C", 0.1669, 0.668, 0.0125], ["C", 0.3352, 0.0022, 0.0128], ["C", 0.1665, 0.1678, 0.0132], ["C", 0.3341, 0.5035, 0.0145], ["C", 0.5023, 0.8341, 0.0135], ["C", 0.5002, 0.3331, 0.014], ["C", 0.6673, 0.6648, 0.015], ["C", 0.8312, 0.0, 0.0128], ["C", 0.6666, 0.1669, 0.0133], ["C", 0.8324, 0.4987, 0.0151], ["C", 0.0005, 0.8364, 0.0139], ["C", 0.9984, 0.3332, 0.0126], ["Si", 0.1667, 0.6668, 0.0545], ["Si", 0.3339, 0.0006, 0.0547], ["Si", 0.1665, 0.1664, 0.055], ["Si", 0.3333, 0.5012, 0.0555], ["Si", 0.5005, 0.8335, 0.0549], ["Si", 0.5002, 0.3329, 0.0554], ["Si", 0.6667, 0.6663, 0.0558], ["Si", 0.8325, 1.0, 0.0547], ["Si", 0.6668, 0.1665, 0.0548], ["Si", 0.833, 0.4994, 0.0556], ["Si", 0.0002, 0.8341, 0.0552], ["Si", 0.9991, 0.333, 0.0547], ["C", 0.1667, 0.5, 0.0689], ["C", 0.3333, 0.8333, 0.0689], ["C", 0.1667, 1.0, 0.0689], ["C", 0.3333, 0.3333, 0.0689], ["C", 0.5, 0.6667, 0.0689], ["C", 0.5, 0.1667, 0.0689], ["C", 0.6667, 0.5, 0.0689], ["C", 0.8333, 0.8333, 0.0689], ["C", 0.6667, 1.0, 0.0689], ["C", 0.8333, 0.3333, 0.0689], ["C", 0.0, 0.6667, 0.0689], ["C", 0.0, 0.1667, 0.0689], ["Si", 0.1667, 0.5, 0.1104], ["Si", 0.3333, 0.8333, 0.1104], ["Si", 0.1667, 1.0, 0.1104], ["Si", 0.3333, 0.3333, 0.1104], ["Si", 0.5, 0.6667, 0.1104], ["Si", 0.5, 0.1667, 0.1104], ["Si", 0.6667, 0.5, 0.1104], ["Si", 0.8333, 0.8333, 0.1104], ["Si", 0.6667, 1.0, 0.1104], ["Si", 0.8333, 0.3333, 0.1104], ["Si", 0.0, 0.6667, 0.1104], ["Si", 0.0, 0.1667, 0.1104], ["C", 0.1667, 0.6667, 0.1242], ["C", 0.3333, 0.0, 0.1242], ["C", 0.1667, 0.1667, 0.1242], ["C", 0.3333, 0.5, 0.1242], ["C", 0.5, 0.8333, 0.1242], ["C", 0.5, 0.3333, 0.1242], ["C", 0.6667, 0.6667, 0.1242], ["C", 0.8333, 0.0, 0.1242], ["C", 0.6667, 0.1667, 0.1242], ["C", 0.8333, 0.5, 0.1242], ["C", 0.0, 0.8333, 0.1242], ["C", 0.0, 0.3333, 0.1242], ["Si", 0.1667, 0.6667, 0.1656], ["Si", 0.3333, 0.0, 0.1656], ["Si", 0.1667, 0.1667, 0.1656], ["Si", 0.3333, 0.5, 0.1656], ["Si", 0.5, 0.8333, 0.1656], ["Si", 0.5, 0.3333, 0.1656], ["Si", 0.6667, 0.6667, 0.1656], ["Si", 0.8333, 0.0, 0.1656], ["Si", 0.6667, 0.1667, 0.1656], ["Si", 0.8333, 0.5, 0.1656], ["Si", 0.0, 0.8333, 0.1656], ["Si", 0.0, 0.3333, 0.1656], ["C", 1.0, 0.5, 0.1793], ["C", 0.1667, 0.8333, 0.1793], ["C", 0.0, 0.0, 0.1793], ["C", 0.1667, 0.3333, 0.1793], ["C", 0.3333, 0.6667, 0.1793], ["C", 0.3333, 0.1667, 0.1793], ["C", 0.5, 0.5, 0.1793], ["C", 0.6667, 0.8333, 0.1793], ["C", 0.5, 1.0, 0.1793], ["C", 0.6667, 0.3333, 0.1793], ["C", 0.8333, 0.6667, 0.1793], ["C", 0.8333, 0.1667, 0.1793], ["Si", 1.0, 0.5, 0.2208], ["Si", 0.1667, 0.8333, 0.2208], ["Si", 0.0, 0.0, 0.2208], ["Si", 0.1667, 0.3333, 0.2208], ["Si", 0.3333, 0.6667, 0.2208], ["Si", 0.3333, 0.1667, 0.2208], ["Si", 0.5, 0.5, 0.2208], ["Si", 0.6667, 0.8333, 0.2208], ["Si", 0.5, 1.0, 0.2208], ["Si", 0.6667, 0.3333, 0.2208], ["Si", 0.8333, 0.6667, 0.2208], ["Si", 0.8333, 0.1667, 0.2208], ["C", 0.1667, 0.6667, 0.2346], ["C", 0.3333, 0.0, 0.2346], ["C", 0.1667, 0.1667, 0.2346], ["C", 0.3333, 0.5, 0.2346], ["C", 0.5, 0.8333, 0.2346], ["C", 0.5, 0.3333, 0.2346], ["C", 0.6667, 0.6667, 0.2346], ["C", 0.8333, 0.0, 0.2346], ["C", 0.6667, 0.1667, 0.2346], ["C", 0.8333, 0.5, 0.2346], ["C", 0.0, 0.8333, 0.2346], ["C", 0.0, 0.3333, 0.2346], ["H", 0.1667, 0.6667, 0.2581], ["H", 0.3333, 0.0, 0.2581], ["H", 0.1667, 0.1667, 0.2581], ["H", 0.3333, 0.5, 0.2581], ["H", 0.5, 0.8333, 0.2581], ["H", 0.5, 0.3333, 0.2581], ["H", 0.6667, 0.6667, 0.2581], ["H", 0.8333, 0.0, 0.2581], ["H", 0.6667, 0.1667, 0.2581], ["H", 0.8333, 0.5, 0.2581], ["H", 0.0, 0.8333, 0.2581], ["H", 0.0, 0.3333, 0.2581], ["O", 0.5468, 0.7733, 0.9138], ["Ga", 0.1831, 0.5017, 0.6557], ["Ta", 0.4678, 0.306, 0.6638], ["Ga", 0.1431, 0.8259, 0.9261], ["N", 0.8078, 0.2457, 0.8594], ["O", 0.5705, 0.8328, 0.7414], ["O", 0.9584, 0.391, 0.7906], ["O", 0.9927, 0.1434, 0.6964], ["O", 0.9646, 0.6211, 0.6935], ["O", 0.8385, 0.0188, 0.8973], ["Ga", 0.5011, 0.8385, 0.6559], ["Ta", 0.3081, 0.3254, 0.9406], ["Ta", 0.1659, 0.6597, 0.8776], ["O", 0.73, 0.6192, 0.918], ["O", 0.6367, 0.443, 0.6855], ["O", 0.9902, 0.0103, 0.9637], ["O", 0.4417, 0.1389, 0.6839], ["O", 0.7062, 0.178, 0.7983], ["O", 0.6505, 0.8175, 0.6356], ["Ga", 0.1452, 0.6086, 0.7187], ["O", 0.3687, 0.1139, 0.8813], ["O", 0.2654, 0.5563, 0.8721], ["O", 0.1045, 0.9789, 0.8355], ["O", 0.2992, 0.3005, 0.8592], ["O", 0.8406, 0.6589, 0.9667], ["Ga", 0.7146, 0.0683, 0.8788], ["O", 0.2958, 0.3182, 0.804], ["O", 0.4271, 0.2912, 0.7546], ["O", 0.0557, 0.0502, 0.7779], ["O", 0.3542, 0.6796, 0.9632], ["O", 0.8249, 0.1717, 0.6368], ["Ga", 0.2898, 0.1318, 0.8485], ["O", 0.5141, 0.9993, 0.6354], ["O", 0.3389, 0.1925, 0.9631], ["O", 0.046, 0.9151, 0.9098], ["Ta", 0.2932, 0.4496, 0.8407], ["O", 0.4237, 0.4736, 0.9149], ["N", 0.0168, 0.6359, 0.9105], ["Ga", 0.9531, 0.958, 0.8124], ["O", 0.0193, 0.5138, 0.638], ["O", 0.2421, 0.8158, 0.8515], ["O", 0.5068, 0.5761, 0.8363], ["O", 0.3055, 0.304, 0.6824], ["O", 0.4735, 0.8722, 0.7945], ["O", 0.2897, 0.5804, 0.8072], ["Ta", 0.9808, 0.0315, 0.9228], ["Ga", 0.8038, 0.2899, 0.7644], ["Ga", 0.8194, 0.4141, 0.8738], ["O", 0.1714, 0.2512, 0.7413], ["O", 0.1562, 0.3272, 0.6376], ["Ga", 0.6745, 0.1565, 0.6586], ["O", 0.1399, 0.0205, 0.6953], ["O", 0.0896, 0.3396, 0.8337], ["O", 0.6776, 0.7418, 0.6882], ["O", 0.7732, 0.3619, 0.9134], ["O", 0.207, 0.0084, 0.745], ["O", 0.8206, 0.1645, 0.9618], ["Ga", 0.9986, 0.6771, 0.6545], ["O", 0.9518, 0.4493, 0.7329], ["Ta", 0.6823, 0.584, 0.8289], ["N", 0.1439, 0.4548, 0.6958], ["Ta", 0.8922, 0.2408, 0.8239], ["Ta", 0.7913, 0.4648, 0.7106], ["O", 0.0121, 0.0148, 0.6372], ["Ta", 0.6493, 0.7119, 0.7277], ["O", 0.6601, 0.4526, 0.8002], ["N", 0.2504, 0.6328, 0.7534], ["O", 0.0859, 0.719, 0.7956], ["O", 0.8615, 0.0545, 0.8235], ["O", 0.8218, 0.7677, 0.8172], ["O", 0.6731, 0.3343, 0.9639], ["Ga", 0.6261, 0.0124, 0.7248], ["Ga", 0.1897, 0.8744, 0.8175], ["O", 0.1601, 0.8256, 0.6376], ["Ta", 0.8594, 0.5375, 0.9367], ["Ga", 0.1227, 0.5749, 0.7872], ["Ga", 0.6762, 0.1821, 0.9422], ["O", 0.4708, 0.0316, 0.7354], ["O", 0.7862, 0.2974, 0.6884], ["Ga", 0.115, 0.149, 0.6647], ["O", 0.6276, 0.2938, 0.6371], ["N", 0.8348, 0.6641, 0.6378], ["Ga", 0.6826, 0.6722, 0.6529], ["O", 0.8557, 0.8881, 0.7341], ["O", 0.4591, 0.5515, 0.7193], ["O", 0.6071, 0.9841, 0.6843], ["N", 0.3439, 0.6689, 0.6407], ["O", 0.7222, 0.5037, 0.8605], ["N", 0.3563, 0.0757, 0.8097], ["O", 0.9992, 0.5378, 0.857], ["Ta", 0.3121, 0.9913, 0.7121], ["O", 0.5591, 0.6231, 0.7717], ["O", 0.5138, 0.0015, 0.963], ["Ta", 0.4254, 0.7016, 0.7757], ["Ga", 0.5242, 0.0438, 0.8139], ["Ta", 0.044, 0.0462, 0.7301], ["Ga", 0.4387, 0.8342, 0.9369], ["Ta", 0.5872, 0.6467, 0.9338], ["O", 0.5473, 0.9901, 0.853], ["Ga", 0.5986, 0.4528, 0.7633], ["O", 0.4903, 0.4927, 0.9661], ["O", 0.8089, 0.1573, 0.7372], ["O", 0.738, 0.5909, 0.7358], ["Ta", 0.2788, 0.1763, 0.7802], ["O", 0.1486, 0.2084, 0.9154], ["O", 0.6893, 0.3459, 0.7451], ["Ga", 0.2763, 0.4032, 0.7146], ["O", 0.6673, 0.7978, 0.9647], ["O", 0.1713, 0.8543, 0.9645], ["N", 0.3051, 0.8267, 0.9088], ["O", 0.5973, 0.0635, 0.9095], ["Ga", 0.4232, 0.9825, 0.8836], ["O", 0.3304, 0.1851, 0.6344], ["O", 0.1869, 0.3546, 0.9652], ["Ga", 0.9466, 0.2894, 0.7065], ["O", 0.5169, 0.4934, 0.6375], ["O", 0.2464, 0.8012, 0.7024], ["O", 0.9756, 0.4998, 0.9642]]}, "definitions": "The barrier for holes is the channel's valence edge less the insulator's, and that for electrons is the insulator's conduction edge less the channel's. By our own rule, the glass's valence edge passes over one filled level for every 20 anions, which in oxides usually puts it 0.2 to 0.7 eV under the highest, and with nitrogen can put it further. Its conduction edge passes over up to as many empty levels that are spread over fewer than ten atoms.", "run_times": ["r²SCAN and HSE06 on the channel's crystal (8 atoms): 8 s on 16 vCPUs (Intel Xeon).", "melt, quench and vibrations of the glass with PET-MAD, 6 runs (112 atoms): 1,549 to 3,136 s each on 4 vCPUs (AMD EPYC).", "r²SCAN relaxation of the glass in the DFT code, 6 runs (112 atoms): 292 to 611 s each on 16 vCPUs (Intel Xeon).", "levels of the glass in the DFT code, once with HSE06 and twice with dielectric-dependent PBE0, 6 runs (112 atoms): 520 to 586 s each on 16 vCPUs (Intel Xeon).", "melt and quench of the insulator on the channel with PET-MAD, 10 runs (286 atoms): 770 to 1,953 s each on 16 vCPUs (AMD EPYC, Intel Xeon).", "r²SCAN relaxation of the stack in the DFT code, 10 runs (382 atoms): 213 to 625 s each on 16 vCPUs (Intel Xeon)."]}